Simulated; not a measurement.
{"formula": "MgCdGe2As4", "space_group": "I-4", "property": "point defect", "of": {"defect": "Mg on Cd's site"}, "method": {"name": "HSE06 supercell at one k-point, with the atoms held where r²SCAN+rVV10 left them after a search in PBEsol, and corrected for its size", "program": "VASP 6.6.1, with our DFT code for the band gap and the permittivities, and pydefect 0.10.1 for the correction", "known_error": "This sort of defect wasn't checked systematically, but donors' levels deeper than 0.1 eV were 0.3 eV from measured ones on average, and anion vacancies' 0.5 eV."}, "notes": ["Charges from +2 to −2 were calculated, in a supercell of 48 atoms whose images lie 10.9 Å apart. There, at one mean-value k-point, away from Γ, VASP relaxed 18 defect structures with PBEsol, and then, with r²SCAN+rVV10, the best at each charge that the defect held. A relaxation stops, often at its first step in the second functional, once it is predicted to gain under 4 meV more in the first or 8 meV in the second, and that gain is counted. One that runs out of steps may have up to 50 meV left. The size correction (after Kumagai and Oba) uses a static permittivity of 13.7 to 13.9 by axis.", "VASP then ran HSE06 on one of the defect's structures and on the perfect cell, with the atoms held. Those are the states that were stable in r²SCAN or might become so, and the hybrid hasn't tested any other charge. The valence-band top is the perfect cell's highest level, moved by r²SCAN's step from its k-point to the true top, and the gap of 1.1 eV is HSE06's by our DFT code.", "An electron that might trap itself beside it wasn't sought. Only the nearest neighbours are listed, so longer bonds may be left out."], "caution": "The crystal's structure or ground state is in some doubt; see the notes after the results.", "structure": {"cell": {"a": 5.949, "c": 11.142}, "sites": [["Mg", "2a", 0, 0, 0], ["Cd", "2c", 0, 0.5, 0.25], ["Ge", "2b", 0, 0, 0.5], ["Ge", "2d", 0, 0.5, 0.75], ["As", "8g", 0.2232, 0.2532, 0.6232]], "relaxed_in": "r²SCAN+rVV10", "starting_structure": "a calculated one from the Open Quantum Materials Database"}, "values": {"host_band_gap_eV": 1.11, "stable_charges": [0], "transition_levels": []}, "ground_state": {"method": "r²SCAN+rVV10", "program": "our DFT code", "energy_above_hull_meV_per_atom": 6, "magnetic_order": "none"}, "notes_on_the_results": {"notes": ["The defect is neutral at every Fermi level, with no level found in the gap. No positive state was found to be stable in the gap. No negative state was found to be stable in the gap.", "Counting from the valence-band top, the study from r²SCAN+rVV10's energies, in the same gap, has no level in the gap.", "At a charge of 0, it has 4 As at 2.62 Å, where Cd had 4 As at 2.64 Å.", "The remaining notes are on the crystal's structure and ground state.", "At its size, the gap in r²SCAN+rVV10 is typically 20 to 40% too narrow, by our tests, and can be under half the real one."]}, "run_times": {"this_property": ["Our DFT code, r²SCAN single point, 2 runs (8 atoms): 10 s (4×4×4 k-mesh) and 13 s (200 k-points) on 4 vCPUs.", "Our DFT code, r²SCAN single point with band energies, 3 runs (8 atoms): from 9 s (128 k-points, bands at 3 k-points) to 23 s (128 k-points, bands at 97 k-points) on 4 vCPUs, summing to 45 s.", "Our DFT code, HSE06 single point with band energies (8 atoms, 75 k-points, bands at 2 k-points): 60 s on 16 vCPUs (AMD EPYC).", "Our DFT code, r²SCAN DFPT Γ-point phonons, permittivity and Born charges with their ground state (8 atoms, 200 k-points, further k-points of its own for the field's response): 2.7 min on 16 vCPUs (AMD EPYC).", "pydefect, finite-size charge corrections, 17 runs: 2 to 3 s each on 4 vCPUs, summing to 45 s.", "Its runs, timed or not, include those on the perfect crystal, and the semilocal search for the defect's structures."]}}